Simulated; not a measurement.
{"formula": "Ga2O3", "space_group": "C2/m", "property": "point defect", "of": {"defect": "interstitial Cl"}, "method": {"name": "HSE06 supercell at one k-point, with the atoms relaxed from where r²SCAN left them after a search in PBEsol, and corrected for its size, with r²SCAN's changes of energy in a larger supercell of 160 atoms", "program": "VASP 6.6.1, with our DFT code for the band gap and the permittivities, and pydefect 0.10.1 for the correction", "known_error": "This sort of defect wasn't checked systematically, but donors' levels deeper than 0.1 eV were 0.3 eV from measured ones on average, and anion vacancies' 0.5 eV; those tests had no larger supercell and no relaxation in the hybrid. This method failed a later check on impurities of many sorts, though it would have passed without the cases in Ge. It missed 11 of 52 measured levels, and we allowed at most a fifth. With each missed one put at a band edge, it was off by 17% of the gap on average, and a guess of mid-gap by 24%. That leaves out 54 more, which it hadn't settled or hadn't been run for. Of the 33 in hosts other than Ge it missed 2, and was off by 9%, against that guess's 24%."}, "notes": ["Charges from +1 to −1 were calculated, in a supercell of 80 atoms whose images lie 9.5 Å apart. There, at one mean-value k-point, away from Γ, VASP relaxed 23 defect structures with PBEsol, and then, with r²SCAN, the best at each charge that the defect held. A relaxation stops, often at its first step in the second functional, once it is predicted to gain under 4 meV more in the first or 8 meV in the second, and that gain is counted. One that runs out of steps may have up to 50 meV left. The size correction (after Kumagai and Oba) uses a static permittivity of 10.0 to 12.4 by axis.", "Only its likeliest places were calculated, so a lower one may have been missed. Only the nearest neighbours are listed, so longer bonds may be left out.", "The remaining notes are on the crystal's structure and ground state.", "The gap in r²SCAN is typically 20 to 30% too narrow, by our tests."], "caution": "Some of these results are doubtful; see the notes after them.", "structure": {"cell": {"a": 12.255, "b": 3.039, "c": 5.808, "beta": 103.81}, "sites": [["Ga", "4i", 0.0905, 0, 0.2948], ["Ga", "4i", 0.3413, 0, 0.1855], ["O", "4i", 0.1642, 0, 0.6092], ["O", "4i", 0.1733, 0, 0.0635], ["O", "4i", 0.4963, 0, 0.7562]], "relaxed_in": "r²SCAN", "starting_structure": "a measured one from the Crystallography Open Database"}, "values": {"host_band_gap_eV": 4.21, "stable_charges": [1, -1], "transition_levels": [{"charges": "+1/-1", "above_valence_band_eV": 2.84, "below_conduction_band_eV": 1.37}]}, "ground_state": {"method": "r²SCAN", "program": "our DFT code", "energy_above_hull_meV_per_atom": 0, "magnetic_order": "none"}, "notes_on_the_results": {"notes": ["VASP then relaxed the perfect cell and three of the defect's structures in HSE06, on the same lattice. The perfect cell's atoms moved by up to 0.01 Å, which gained 0.03 eV, and the defect's structures were given the same moves beforehand. The valence-band top is the perfect cell's highest level, moved by r²SCAN's step from its k-point to the true top. The gap of 4.21 eV is HSE06's by our DFT code on r²SCAN's structure, plus the 0.03 eV by which relaxing widened it at the cell's k-point.", "With r²SCAN, VASP also relaxed the states that are stable or nearly so in a larger supercell, of 160 atoms whose images lie 12.2 Å apart, and corrected them likewise. That changed their energies by 0.00 eV at +1, −0.05 eV at 0 and −0.10 eV at −1. HSE06 wasn't run in that cell, and its energies at those charges are given the same changes.", "As the Fermi level rises through the gap, the defect's charge goes from +1 to −1. (+1/−1) lies 2.84 eV above the valence-band top and 1.37 eV below the conduction-band bottom. It takes more than one electron at once (negative U), and there the charge 0 lies 0.53 eV higher.", "Counting from the valence-band top, the study from r²SCAN's energies, in HSE06's gap of 4.18 eV on r²SCAN's structure, has (+1/−1) at 2.78 eV.", "At a charge of −1, it has 5 O at 2.34 to 2.66 Å and 6 Ga at 2.38 to 2.82 Å, and one O atom has moved 1.2 Å away from it. At a charge of +1, it has 2 O at 1.83 Å.", "The defect's own relaxation in HSE06 gained 0.06 eV at +1, 0.05 eV at 0 and 0.04 eV at −1.", "HSE06 often makes so wide a gap too narrow, by a few tenths of an eV or, in the widest, by over 2 eV, so levels may lie further from one edge or both than is given, and one just inside the true gap may be missed.", "The functionals r²SCAN and HSE06 agree that this defect can turn positive (a donor level) or negative (an acceptor level), and that it is stable at a charge of +1 and −1. A level counts here however deep it is, and needn't dope the crystal. The one level that can be compared is (+1/−1): r²SCAN and HSE06 put it 67% and 67% of the way up their gaps, and differ by under 1% of the gap. These results aren't independent: the hybrid starts from r²SCAN's structures and spins and tries no other charge, and r²SCAN takes HSE06's band edges. The defect wasn't calculated in DD-RSH-CAM.", "Across a series of dopants between the atoms in this crystal, r²SCAN, HSE06 and DD-RSH-CAM mostly agree on the trend of the levels that all three give as values. Among 9 dopants, 30 pairs of those levels have the same charges and lie at least 5% of the gap apart in some functional, and all three put 28 of these pairs in the same order. That leaves out any level that one of them doesn't settle, on which they may agree less. On whether a dopant can turn positive, negative, both or neither anywhere in the gap, they agree for 9 of the 9 whose stable charges all three give."]}, "run_times": {"this_property": ["Our DFT code, r²SCAN single point (10 atoms, 96 k-points): 14 s on 4 vCPUs (Intel Xeon).", "Our DFT code, HSE06 single point with band energies (10 atoms, 72 k-points, bands at 5 k-points): 32 s on 16 vCPUs (Intel Xeon).", "Our DFT code, r²SCAN single point with band energies (10 atoms, 200 k-points, bands at 4 k-points): 5 s on 4 vCPUs (Intel Xeon).", "Our DFT code, r²SCAN DFPT Γ-point phonons, permittivity and Born charges with their ground state (10 atoms, 96 k-points, further k-points of its own for the field's response): 20 s on 16 vCPUs (Intel Xeon).", "pydefect, finite-size charge corrections, 27 runs: 2 to 4 s each on 4 vCPUs (AMD EPYC), summing to 58 s.", "Its runs, timed or not, include those on the perfect crystal, and the semilocal search for the defect's structures."]}}